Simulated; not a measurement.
{"formula": "Sn4GeTe4Se", "space_group": "R3m", "property": "Mössbauer parameters", "of": {"nucleus": "119Sn"}, "method": {"name": "r²SCAN+rVV10", "program": "dft", "known_error": "In our tests its isomer shifts missed 27 measured ones by 0.12 mm/s on average, and its splittings were typically a quarter off, and too large for tin(II)."}, "notes": ["The parameters are for atoms at rest. Velocities are for the γ ray of 23.87 keV. The splitting has the sign of eQVzz, for the excited level's tabulated quadrupole moment Q of −132 mb (Stone, IAEA, INDC(NDS)-0833, 2021). A site's number counts its element's sites in the structure's order.", "The isomer shift is against CaSnO₃ or SnO₂, from the density at the nucleus by a straight line that is fitted to the measured shifts of 27 sites. How well it ranks similar crystals hasn't been tested.", "Spin–orbit coupling is left out, which can move the gradients at and beside Sn and Te. In our tests it moved some heavy elements' by next to nothing, and Bi's in Bi₂Se₃ by over half.", "The remaining notes are on the crystal's structure and ground state.", "The ground state's two gaps alone don't show whether spin–orbit coupling has inverted the bands.", "With spin–orbit coupling a gap in r²SCAN+rVV10 is usually too narrow, unless the bands are inverted, so it needn't be nearer the real one than the gap without."], "caution": "The crystal's structure or ground state is in some doubt; see the notes after the results.", "structure": {"cell": {"a": 4.357, "c": 54.724}, "sites": [["Sn", "3a", 0, 0, 0], ["Sn", "3a", 0, 0, 0.1933], ["Sn", "3a", 0, 0, 0.4033], ["Sn", "3a", 0, 0, 0.5966], ["Ge", "3a", 0, 0, 0.8021], ["Te", "3a", 0, 0, 0.1089], ["Te", "3a", 0, 0, 0.3023], ["Te", "3a", 0, 0, 0.7056], ["Te", "3a", 0, 0, 0.899], ["Se", "3a", 0, 0, 0.501]], "relaxed_in": "r²SCAN+rVV10", "starting_structure": "a calculated one from the Materials Project"}, "values": {"sites": {"Sn1": {"isomer_shift_mm_per_s": 3.43, "quadrupole_splitting_mm_per_s": 0.12, "Vzz_1e21_V_per_m2": -1.47, "asymmetry": 0, "Vzz_axis": "along c"}, "Sn2": {"isomer_shift_mm_per_s": 3.48, "quadrupole_splitting_mm_per_s": 0.1, "Vzz_1e21_V_per_m2": -1.25, "asymmetry": 0, "Vzz_axis": "along c"}, "Sn3": {"isomer_shift_mm_per_s": 3.42, "quadrupole_splitting_mm_per_s": 0.13, "Vzz_1e21_V_per_m2": -1.55, "asymmetry": 0, "Vzz_axis": "along c"}, "Sn4": {"isomer_shift_mm_per_s": 3.43, "quadrupole_splitting_mm_per_s": 0.15, "Vzz_1e21_V_per_m2": -1.85, "asymmetry": 0, "Vzz_axis": "along c"}}, "mean_isomer_shift_mm_per_s": 3.44}, "ground_state": {"method": "r²SCAN+rVV10", "program": "dft", "energy_above_hull_meV_per_atom": 28, "magnetic_order": "none"}, "notes_on_the_results": {"notes": ["By Löwdin's projections, Sn1's valence shell holds 1.87 s and 2.01 p electrons, of which the p orbital along the axis of Vzz holds 0.69 electrons, and the two across it 0.66 each on average; Sn3's valence shell holds 1.86 s and 2.01 p electrons, of which the p orbital along the axis of Vzz holds 0.69 electrons, and the two across it 0.66 each on average; Sn4's valence shell holds 1.87 s and 2.01 p electrons, of which the p orbital along the axis of Vzz holds 0.69 electrons, and the two across it 0.66 each on average. These counts move charge from anions to cations, so they compare only between sites with like neighbours, and to about 0.03 electron. In our tests an imbalance of under 0.2 electron followed the gradient poorly. In a few test crystals an s electron was worth about +3.6 mm/s of shift, and a p electron −0.4.", "The remaining notes are on the crystal's structure and ground state.", "In r²SCAN+rVV10, a gap as narrow as this crystal's is often half the real one, or less."]}, "run_times": {"this_property": ["r²SCAN+rVV10 single point with electric field gradients (10 atoms, 169 k-points): 43 s on 4 vCPUs (AMD EPYC).", "r²SCAN+rVV10 single point (10 atoms, 169 k-points): 50 s on 4 vCPUs (AMD EPYC).", "Together these used 6.2 vCPU-minutes."]}}